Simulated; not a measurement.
{"film": "MoSi2", "face": "tetragonal MoSi₂(112)", "precursor": "Mo(CO)6", "co_reactants": ["SiH3Cl"], "about": "A calculated cycle of thermal atomic layer deposition (ALD), in growth on one face of the film itself, so it says nothing of nucleation on another material. Its values are calculated, and use a measurement only where they say so. The precursor and the process may never have been tried, and volatility wasn't calculated. * marks an adsorbed species, (g) a gas and (s) a solid. Formulas show which atoms are joined, and no multiple bonds.", "caveat": "In rev-vdW-DF2's tests of this slab with Cl, CO and an adatom, a finer k-mesh than the energies' moved an energy of adsorption by up to 0.02 eV (1.8%), a wider cell (where the site was the same) by 0.03 eV (2.3%), and more held layers by 0.09 eV (7.4%), where the percentages are of those energies' mean size. Its outer atoms shift off their symmetric places, in patterns that lie within 0.02 eV a cell of one another. The film is taken to be this form of the crystal, though it may grow in another, or be amorphous.", "series": ["Thermal ALD on tetragonal MoSi₂(112) with SiH3Cl, in which the metal's precursor changes", "Thermal ALD on tetragonal MoSi₂(112) from Mo(CO)6, in which the co-reactant changes", "Thermal ALD from Mo(CO)6 and SiH3Cl, in which the film or its face changes"], "conditions": "Mo(CO)6 at 10 Pa for 2 s, then SiH3Cl at 100 Pa for 10 s, each followed by 5 s in vacuum.", "method": {"slab": "The slab was cut from the crystal at rev-vdW-DF2's lattice (a = 3.215, c = 7.867 Å), and is 8.3 Å thick, with its lowest 57% of atoms held and Si outermost. In rev-vdW-DF2 it had the lowest surface energy of 19 endings of 9 low-index faces that aren't polar, each in its smallest cell, at chemical potentials midway between those of the film's equilibria with its two neighbouring solids.", "dft": "Plane-wave PAW DFT in our DFT code. Each adsorbed fragment and each step was calculated alone on a slab about 11 to 14 Å wide. Learned potentials proposed poses and paths, and rev-vdW-DF2 gave the structures and the adsorbates' harmonic vibrations. r²SCAN+rVV10, optB88-vdW and RPBE are single points on those. optB88-vdW is close kin to rev-vdW-DF2, so their agreement shows little. RPBE has no dispersion, and can leave a molecule unbound on those structures, which acts as a false barrier to its landing, so its kinetics means little for bulky precursors.", "network": "The steps were listed by rule: the loss of each ligand, the scissions of small fragments, chosen transfers of H and of ligands, and the ways to volatile products. A step outside that list may be faster. A metal complex or silane that any of our cycles doses is taken only in the pose in which it lands, even where a step makes it on the face. Some have a form that is lower by 0.2 to about 2 eV, so such a step can be far too slow. No step here joins C* to C2*, which can matter. ", "rates": "Harmonic transition-state theory, on the adsorbates' own modes less a saddle's lowest, with those under 50 cm⁻¹ raised to that, and ideal gases with their full entropy. There's no tunnelling, and equivalent paths count once. Diffusion and a molecule's landing in its adsorbed state are assumed to have no barrier. An atom joins or leaves a solid, with no barrier, as a bare adatom. On a flat face a lone one usually lies well above the solid, so the last ligand may leave more easily at a real step or island. A metal atom can also do so with one of the face's O, as at a kink, and in a further run with one halogen. Either can give etching, which may or may not be real. Where DFT's layers of a compound film's own elements, or of Al or Zn, gather into islands, atoms also pass straight between those and the solids, which can speed etching as well as growth, though a step's values are a lone adatom's. Other atoms first have to leave theirs.", "simulation": "Our own mean-field rate equations, with 15 sites a nm² and nothing fitted to measurements, ran from the clean face for up to 100 cycles. Residues can go on building up for thousands, so even a growth that isn't marked as still changing may later fall, or stop. By-products never return, one with a metal, Si or B but no C or H leaves no faster than its vapour pressure in that functional allows (where it isn't also a reactant, and the calculated solids and 100 Pa of O2 can make it up; RPBE's is often many powers of ten above the others', and can give false etching), and the face keeps its structure. In a cycle, residues stay on top and block the face, and a solid that their chemical potentials favour is only noted. The precursor was also run by itself, on the steps that all its cycles on this face share, and once more with its metal's carbides, nitrides, oxides and phosphides free to grow and one atomic layer of the film within reach. Any carbon of its own can also become graphite, with no barrier, in a third such run, and in no other. In those three its own O, and its N except on a nitride, are crowded as its other fragments are. No other solid has a surface of its own, so the model can miss the growth of an oxide that ends a real window. The cycles ended sooner only where they repeated exactly, or were very slow to integrate. Any others are marked as still changing if their deposit varied by over 5% plus 0.005 atoms a nm² in the last 30, unless they swing. A swing's mean can depend on the time steps. The metal and each calculated compound of the film's two elements can grow, with no barrier to nucleation or to mixing, though a bare metal atom reaches a compound only through its pure solid, and one atomic layer of the earlier film can react in each cycle, or in the whole of a reactant's run by itself. Many windows rest on that depth. Si or B that nothing takes up stays adsorbed, so its dose limits itself by assumption. Bare foreign adatoms that are under 1e-20 a site name no solid, unless the face also holds islands of them, or bare carbon chains.", "crowding": "A fragment's binding weakens as in DFT's layers of it, or of one with the same two or more atoms other than H, and steeply beyond the densest, which a small cell can make too sharp for a large ligand. Any other, and NH3, is raised by the layer's spreading pressure times its van der Waals footprint, and if it's volatile by at most its binding. Any attraction in DFT's layers is left out, unless single atoms gather into islands. A gas with a calculated vapour pressure counts as volatile above 1e-4 Pa, a sharp switch that can itself start or stop the growth. Only this cycle's own layers lend their curves, so another cycle on this face may crowd the same fragment differently. A molecule that may lie on top of the layer takes almost no room, so one that evaporates slowly can pile up past a layer. A metal complex's saddle is raised as its reactants are, and any other by the mean of its two sides. There are no hydrogen bonds between unlike species, so NH3 and H2O are hindered too much. In 5678 of our rev-vdW-DF2 calculations of a fragment or a saddle in a layer of another, made after this rule was chosen, the mean rise was 0.52 eV, and 0.80 eV by this rule, whose mean error was 0.50 eV (77% of the rises' mean size). 40% of those layers were of O, CO, Cl or F, and 75% on pure metals. A full layer can jam, since a step's products need their whole size in it, which can give a false lack of growth. Growth can be very sensitive to those sizes: making one residue 7% smaller cut one cycle's a hundredfold, and giving fragments that differ only in H their own sizes, in place of one, moved some onsets by over 200 K, in several functionals alike. The model also assumes that H crowds only H, that bare metal atoms crowd only each other, that a co-reactant's own O, N, halogen, Si, B, Al or Zn species crowd only each other (but for O beside a halide or oxide precursor), and that all the rest crowd each other. In DFT's layers those groups do crowd each other. The assumption stands in for a real layer's defects and for reactions on top of it, so the groups' amounts can add up to more than a real face holds. One further run has a single group."}, "checks_against_measurements": ["This model missed our pass mark against published processes (70% of each outcome right, and temperatures within 50 K, better than guessing their median and 75% in order). So did an earlier version, whose cases guided its changes. It ran at its own doses, on flat faces, and is fitted to no case, but wasn't built blind to any. Growth counted, self-limited or not, at any temperature that the paper tried, unless one foreign solid stayed favoured. The figures are rev-vdW-DF2's. Its new cases are too few for a pass. Of 6 processes that grew the metal, it grew it in 3, but all of those are just old cases with one more dose. In 6 that grew an oxide or a nitride, it grew no metal, but nothing else either. For 7 precursors, its temperatures of decomposition were a mean 219 K from the published ones (42% of the absolute temperature; +162 K with its sign), or 120 K (23%; +40 K) if their carbon can become graphite, against 85 K for guessing their median. Many of the published ones are only upper bounds, and one is disputed. On the old cases, which are no test of the changes, it grew the metal in 19 of the 24 that did (RPBE in 4, and rev-vdW-DF2 in 2 if every adsorbate crowds every other), and wrongly in 3 of the 11 that didn't. It was off by 78 K (16%; +58 K) in 18 lowest reported temperatures of growth, against 47 K for guessing, and by 267 K (50%; +255 K) in 8 of decomposition, or 126 K (24%; +37 K) with graphite, against 86 K. Temperatures outside 50 to 650 °C count as those ends, and without graphite 9 of the 15 precursors didn't decompose below 650 °C. Most of the processes that grew the metal burn the ligands of Ru, Rh or Ir, and none confirms the model's growth from a chloride, or of a silicide or an aluminide.", "Against the tabulated enthalpies of 26 whole reactions of 12 precursors (halides, carbonyls and RuO₄), for each molecule of precursor, the mean absolute error was 1.57 eV (47% of the mean size) in rev-vdW-DF2, 1.59 (47%) in r²SCAN+rVV10, 1.94 (57%) in optB88-vdW and 1.76 (52%) in RPBE. Every one was too far uphill in every method, so the methods' spread doesn't show this error. VASP repeated three of them in all but RPBE, and was a further 0.05 to 0.36 eV uphill (2% to 13% of the error). In rev-vdW-DF2, 93 differences between them of over 0.3 eV (5.1 on average) were 15% off, and 95% had the right sign. So rev-vdW-DF2 missed our pass mark (0.5 eV and 15%). For 3 that burn two precursors' ligands, the mean absolute error was 5.53 eV (8.9% of the mean size) in rev-vdW-DF2, 4.46 (7.1%) in r²SCAN+rVV10, 5.67 (9.1%) in optB88-vdW and 4.88 (7.8%) in RPBE. So rev-vdW-DF2 missed our pass mark (the same).", "Against 15 barriers of small molecules on Ru, Rh, Ir and NiAl, derived from measurements (three are those of functionals that match molecular beams, one of them RPBE), the mean absolute error was 0.41 eV (46% of the mean size) in rev-vdW-DF2, 0.50 (55%) in r²SCAN+rVV10, 0.35 (39%) in optB88-vdW and 0.16 (18%) in RPBE. On average rev-vdW-DF2 put the 7 from the gas 0.56 eV (77%) too low, the 5 splittings on the surface 0.29 eV (31%) too low and the 3 recombinations 0.28 eV (22%) too high. In rev-vdW-DF2, 29 differences between them of over 0.2 eV (0.87 on average) were 58% off, and 86% had the right sign. So rev-vdW-DF2 missed our pass mark (0.2 eV and 25%, with differences under 50% off and 85% right in sign). RPBE met it. Trends between faces are barely tested. No measured case had a halogen, a precursor or a large ligand, or was on Mo or a silicide.", "Against 9 binding energies of H, O and small molecules on Ru, Rh and Ir, derived from measurements, the mean absolute error was 0.33 eV (29% of the mean size) in rev-vdW-DF2, 0.49 (43%) in r²SCAN+rVV10, 0.33 (29%) in optB88-vdW and 0.29 (25%) in RPBE. In rev-vdW-DF2, all of them were too strong. RPBE's error is mostly that of NH₃ and two alkanes, which it binds too weakly or not at all. In rev-vdW-DF2, 7 differences between them of over 0.2 eV (0.61 on average) were 25% off, and 100% had the right sign. So rev-vdW-DF2 missed our pass mark (0.2 eV and 25%, with differences under 50% off and 85% right in sign). Trends between faces are barely tested. No measured case had a halogen, a precursor or a large ligand, or was on Mo or a compound."], "this_network": {"fragments": 61, "steps": {"with a saddle": 84, "with no saddle on their lowest proposed path": 3, "dropped, since a fragment of theirs falls apart by itself": 1}, "layers": 16}, "how_steps_are_given": "Each functional's list is the reaction energy and the barrier (electronic, in eV), and log10 of the rate constant per second at 200, 300 and 400 °C. All are for the bare face, and count from reactants that lie apart, so crowding changes them. A rate is the constant times each reactant's coverage, and a landing's is for one site at its dose's pressure. The bonds and the prefactor are rev-vdW-DF2's, and the prefactor goes with the electronic barrier at 300 °C. The lists of fastest steps rank only scissions, chosen transfers and desorption, and not additions or most other reverse steps, which may be faster.", "cycle": {"simulation": "rev-vdW-DF2's at 400 °C", "outcome": "no growth of MoSi2", "route": "A closed route for one unit of film, which doesn't run at any useful rate. It's pieced together from the commonest steps in any of that simulation's cycles, with a preference for taking up a co-reactant and for ordinary by-products.", "net": {"reaction": "Mo(CO)6(g) + 4 SiH3Cl(g) → MoSi2(s) + 2 SiCl2(g) + 6 CO(g) + 6 H2(g)", "electronic energy, and free energy at 200, 300 and 400 °C with each gas at 1 bar, in eV": {"rev-vdW-DF2": [5.89, -0.26, -1.41, -2.56], "r²SCAN+rVV10": [6.75, 0.6, -0.55, -1.7], "optB88-vdW": [6.33, 0.18, -2.12], "RPBE": [5.71, -0.44, -1.59, -2.74]}, "by_other_methods": {"about": "Enthalpy at 298 K, partly from measurement. The gases and the solid's free atoms are in each method, in Gaussians, with rev-vdW-DF2's vibrations. The atoms condense by their elements' measured enthalpies of sublimation (CRC Handbook, 2000), and a compound forms from its elements in rev-vdW-DF2. It has no spin–orbit coupling, whose lowering of a heavy atom would put deposition further downhill. No rate or simulation uses it. Against the tabulated enthalpies of 12 reductions of gaseous halides and oxides by H₂, the mean absolute error was 0.46 eV (20% of the mean size) in ωB97M-V, 0.55 (23%) in ωB97M(2) and 0.35 (15%) in CCSD(T). So ωB97M-V missed our pass mark (0.5 eV and 15%). On the 26 reactions by which the slabs' methods were checked, the mean absolute error was 0.72 eV (21% of the mean size) in ωB97M-V, 0.85 (25%) in ωB97M(2) and 0.32 (9.4%) in CCSD(T). On the 3 that burn ligands, the mean absolute error was 1.68 eV (2.7% of the mean size) in ωB97M-V, 1.68 (2.7%) in ωB97M(2) and 0.32 (2.1%) in CCSD(T) (on the 1 that gave a value). No scored case had Rh or Ir.", "enthalpy_at_25_°C_eV": {"CCSD(T)": 3.52, "ωB97M-V": 3.2, "ωB97M(2)": 4.16}}}, "doses": [{"dose": "Mo(CO)6", "sum": "Mo(CO)6(g) + 2 Si* → MoSi2(s) + 6 CO(g)", "steps": [{"step": "Mo(CO)6(g) → Mo(CO)6*", "rev-vdW-DF2": [-0.54, 0.0, 3.7, 2.8, 2.3], "r²SCAN+rVV10": [-0.63, 0.0, 3.7, 3.6, 3.0], "optB88-vdW": [-0.64, 0.0, 3.7, 3.7, 3.0], "RPBE": [1.01, 1.01, -12.8, -10.8, -9.3]}, {"step": "Mo(CO)6* → Mo(CO)5* + CO*", "rev-vdW-DF2": [-0.49, 0.68, 5.1, 6.4, 7.3], "r²SCAN+rVV10": [-0.49, 0.76, 4.2, 5.6, 6.6], "optB88-vdW": [-0.44, 0.71, 4.8, 6.1, 7.0], "RPBE": [-0.6, 0.82, 3.6, 5.1, 6.2], "bonds_at_the_saddle": "Mo–C 3.10 Å", "log10_prefactor": 12.4}, {"step": "Mo(CO)5* → Mo(CO)4* + CO*", "rev-vdW-DF2": [-0.43, 0.38, 8.2, 8.8, 9.3], "r²SCAN+rVV10": [-0.39, 0.44, 7.5, 8.3, 8.8], "optB88-vdW": [-0.17, 0.47, 7.2, 8.0, 8.6], "RPBE": [0.12, 0.63, 5.5, 6.6, 7.4], "bonds_at_the_saddle": "Mo–C 2.65 Å", "log10_prefactor": 12.2}, {"step": "Mo(CO)4* → Mo(CO)3* + CO*", "rev-vdW-DF2": [-0.26, 3.1, 4.9, 6.3], "r²SCAN+rVV10": [-0.17, 1.06, 2.2, 4.2, 5.6], "optB88-vdW": [-0.29, 0.94, 3.5, 5.3, 6.5], "RPBE": [-0.5, 0.75, 5.5, 7.0, 8.0], "bonds_at_the_saddle": "Mo–C 2.63 Å", "log10_prefactor": 13.5}, {"step": "Mo(CO)3* → Mo(CO)2* + CO*", "rev-vdW-DF2": [0.52, 0.72, 5.3, 6.6, 7.5], "r²SCAN+rVV10": [0.61, 0.8, 4.5, 5.9, 6.9], "optB88-vdW": [0.5, 0.75, 5.0, 6.3, 7.3], "RPBE": [0.52, 0.84, 4.0, 5.5, 6.6], "bonds_at_the_saddle": "Mo–C 2.31 Å", "log10_prefactor": 12.9}, {"step": "Mo(CO)2* → Mo(CO)* + CO*", "rev-vdW-DF2": [1.2, 1.56, -3.9, -1.0, 1.0], "r²SCAN+rVV10": [1.31, 1.6, -4.3, -1.3, 0.8], "optB88-vdW": [1.2, 1.56, -3.8, -1.0, 1.1], "RPBE": [1.25, 1.51, -3.3, -0.5, 1.4], "bonds_at_the_saddle": "Mo–C 2.86 Å", "log10_prefactor": 12.8}, {"step": "Mo(CO)* → Mo* + CO*", "rev-vdW-DF2": [1.21, 1.21, -0.3, 1.9, 3.4], "r²SCAN+rVV10": [1.37, 1.37, -2.0, 0.7, 2.5], "optB88-vdW": [1.21, 1.21, -0.4, 1.7, 3.2], "RPBE": [1.33, 1.35, -2.2, 0.3, 2.0], "bonds_at_the_saddle": "Mo–C 2.63 Å", "log10_prefactor": 12.6}, {"step": "CO* → CO(g)", "times": "6", "rev-vdW-DF2": [0.76, 0.76, 8.5, 9.8, 10.6], "r²SCAN+rVV10": [0.72, 0.72, 9.0, 10.2, 11.0], "optB88-vdW": [0.73, 0.73, 8.8, 10.0, 10.8], "RPBE": [0.32, 0.32, 13.0, 13.1, 13.1], "log10_prefactor": 16.5}, {"step": "Mo* → Mo(s)", "reaction_energy_eV": {"rev-vdW-DF2": -0.7, "r²SCAN+rVV10": -0.64, "optB88-vdW": -0.71, "RPBE": -0.48}}, {"step": "1/2 Mo(s) + Si* → 1/2 MoSi2(s)", "times": "2", "reaction_energy_eV": {"rev-vdW-DF2": -0.72, "r²SCAN+rVV10": -0.85, "optB88-vdW": -0.66, "RPBE": -0.72}}]}, {"dose": "SiH3Cl", "sum": "4 SiH3Cl(g) → 2 SiCl2(g) + 6 H2(g) + 2 Si*", "steps": [{"step": "SiH3Cl(g) → SiH3Cl*", "times": "4", "rev-vdW-DF2": [-0.34, 0.0, 5.0, 5.0, 4.9], "r²SCAN+rVV10": [-0.35, 0.0, 5.0, 5.0, 4.9], "optB88-vdW": [-0.4, 0.0, 5.0, 5.0, 4.9], "RPBE": [0.14, 0.14, 1.0, 1.5, 1.9]}, {"step": "SiH3Cl* → SiH2Cl* + H*", "times": "4", "rev-vdW-DF2": [-1.08, 0.33, 8.6, 9.1, 9.4], "r²SCAN+rVV10": [-1.24, 0.36, 8.3, 8.8, 9.2], "optB88-vdW": [-1.08, 0.41, 7.7, 8.3, 8.8], "RPBE": [-1.09, 0.34, 8.5, 8.9, 9.3], "bonds_at_the_saddle": "Si–H 1.61 Å", "log10_prefactor": 12.0}, {"step": "SiH2Cl* → SiHCl* + H*", "times": "4", "note": "Its lowest proposed path had no saddle. Any further barrier is the height of a pose on that path over the lowest one.", "rev-vdW-DF2": [-0.34, 0.4, 7.8, 8.5, 9.0], "r²SCAN+rVV10": [-0.44, 0.35, 8.2, 8.9, 9.3], "optB88-vdW": [-0.26, 0.5, 6.6, 7.5, 8.2], "RPBE": [-0.21, 0.6, 5.6, 6.7, 7.5], "log10_prefactor": 12.0}, {"step": "SiHCl* → SiH* + Cl*", "times": "2", "rev-vdW-DF2": [-0.33, 0.25, 9.8, 10.3, 10.6], "r²SCAN+rVV10": [-0.39, 0.34, 8.9, 9.5, 9.9], "optB88-vdW": [-0.25, 0.28, 9.5, 10.0, 10.4], "RPBE": [-0.37, 0.28, 9.5, 10.0, 10.4], "bonds_at_the_saddle": "Si–Cl 2.28 Å", "log10_prefactor": 12.5}, {"step": "SiHCl* → SiCl* + H*", "times": "2", "rev-vdW-DF2": [-0.14, 0.6, 6.9, 7.9, 8.7], "r²SCAN+rVV10": [-0.18, 0.69, 5.9, 7.1, 8.0], "optB88-vdW": [-0.06, 0.65, 6.3, 7.5, 8.3], "RPBE": [-0.19, 0.63, 6.5, 7.6, 8.4], "bonds_at_the_saddle": "Si–H 1.98 Å", "log10_prefactor": 13.2}, {"step": "SiCl* + Cl* → SiCl2*", "times": "2", "rev-vdW-DF2": [0.26, 0.56, 6.3, 7.3, 8.1], "r²SCAN+rVV10": [0.31, 0.68, 5.0, 6.3, 7.1], "optB88-vdW": [0.18, 0.5, 6.9, 7.8, 8.5], "RPBE": [0.37, 0.69, 4.9, 6.2, 7.1], "bonds_at_the_saddle": "Cl–Si 2.32 Å", "log10_prefactor": 12.2}, {"step": "SiCl2* → SiCl2(g)", "times": "2", "rev-vdW-DF2": [2.14, 2.14, -4.7, -1.0, 1.7], "r²SCAN+rVV10": [2.51, 2.51, -8.7, -4.2, -1.1], "optB88-vdW": [2.11, 2.11, -4.4, -0.7, 1.8], "RPBE": [1.42, 1.42, 3.0, 5.4, 7.0], "log10_prefactor": 17.9}, {"step": "SiH* → Si* + H*", "times": "2", "rev-vdW-DF2": [-0.4, 0.44, 8.8, 9.6, 10.1], "r²SCAN+rVV10": [-0.34, 0.53, 7.9, 8.8, 9.5], "optB88-vdW": [-0.42, 0.46, 8.6, 9.4, 10.0], "RPBE": [-0.44, 0.44, 8.8, 9.6, 10.1], "bonds_at_the_saddle": "Si–H 1.57 Å", "log10_prefactor": 13.4}, {"step": "2 H* → H2*", "times": "6", "rev-vdW-DF2": [0.98, 1.68, -3.9, -0.9, 1.2], "r²SCAN+rVV10": [1.19, 1.86, -5.8, -2.5, -0.1], "optB88-vdW": [1.0, 1.76, -4.7, -1.6, 0.6], "RPBE": [1.75, -4.6, -1.5, 0.7], "bonds_at_the_saddle": "H–H 0.95 Å", "log10_prefactor": 13.8}, {"step": "H2* → H2(g)", "times": "6", "rev-vdW-DF2": [0.06, 0.06, 11.5, 11.4, 11.4], "r²SCAN+rVV10": [0.06, 0.06, 11.5, 11.5, 11.4], "optB88-vdW": [0.08, 0.08, 11.3, 11.3, 11.2], "RPBE": [-0.02, 0.0, 12.3, 12.1, 12.0], "log10_prefactor": 12.0}]}]}, "competing_reactions": {"fastest_steps_of_each_reactant_and_ligand": {"Mo(CO)6*": [{"step": "Mo(CO)6* → Mo(CO)6(g)", "rev-vdW-DF2": [0.54, 0.54, 13.0, 13.1, 13.1], "r²SCAN+rVV10": [0.63, 0.63, 12.0, 13.1, 13.1], "optB88-vdW": [0.64, 0.64, 11.9, 13.0, 13.1], "RPBE": [-1.01, 0.0, 13.0, 13.1, 13.1], "log10_prefactor": 17.8}, {"step": "Mo(CO)6* → Mo(CO)5* + CO*", "values": "as above"}], "SiH3Cl*": [{"step": "SiH3Cl* → SiH3Cl(g)", "rev-vdW-DF2": [0.34, 0.34, 11.9, 12.3, 12.6], "r²SCAN+rVV10": [0.35, 0.35, 11.8, 12.2, 12.5], "optB88-vdW": [0.4, 0.4, 11.3, 11.8, 12.1], "RPBE": [-0.14, 0.0, 13.0, 13.1, 13.1], "log10_prefactor": 15.3}, {"step": "SiH3Cl* → SiH2Cl* + H*", "values": "as above"}, {"step": "SiH3Cl* → SiH3* + Cl*", "rev-vdW-DF2": [-1.19, 0.34, 7.9, 8.5, 8.9], "r²SCAN+rVV10": [-1.32, 0.41, 7.2, 7.9, 8.4], "optB88-vdW": [-1.19, 0.41, 7.2, 7.9, 8.4], "RPBE": [-1.22, 0.52, 6.0, 6.9, 7.6], "bonds_at_the_saddle": "Si–Cl 2.28 Å", "log10_prefactor": 11.5}], "CO*": [{"step": "CO* → CO(g)", "values": "as above"}, {"step": "CO* → C* + O*", "rev-vdW-DF2": [-0.61, 0.77, 4.2, 5.6, 6.5], "r²SCAN+rVV10": [-0.75, 0.64, 5.6, 6.7, 7.5], "optB88-vdW": [-0.7, 0.74, 4.6, 5.9, 6.8], "RPBE": [-0.28, 1.02, 1.6, 3.4, 4.6], "bonds_at_the_saddle": "C–O 1.83 Å", "log10_prefactor": 12.4}]}, "the_precursor_alone": {"about": "One dose and purge of the precursor on the clean face at 400 °C, in rev-vdW-DF2's simulation.", "gases_given_off_less_taken_up_per_nm2": {"CO(g)": 0.045, "Mo(CO)6(g)": -0.0076}, "left_on_each_nm2": {}, "one_of_its_routes": "3/7 MoSi2(s) + Mo(CO)6(g) → 2/7 Mo5Si3(s) + 6 CO(g)", "steps": [{"step": "Mo(CO)6(g) → Mo(CO)6*", "values": "as above"}, {"step": "Mo(CO)6* → Mo(CO)5* + CO*", "values": "as above"}, {"step": "Mo(CO)5* → Mo(CO)4* + CO*", "values": "as above"}, {"step": "Mo(CO)4* → Mo(CO)3* + CO*", "values": "as above"}, {"step": "Mo(CO)3* → Mo(CO)2* + CO*", "values": "as above"}, {"step": "Mo(CO)2* → Mo(CO)* + CO*", "values": "as above"}, {"step": "Mo(CO)* → Mo* + CO*", "values": "as above"}, {"step": "CO* → CO(g)", "times": "6", "values": "as above"}, {"step": "Mo* → Mo(s)", "values": "as above"}, {"step": "5/7 MoSi2(s) → 1/7 Mo5Si3(s) + Si*", "times": "2", "reaction_energy_eV": {"rev-vdW-DF2": 0.59, "r²SCAN+rVV10": 0.69, "optB88-vdW": 0.53, "RPBE": 0.58}}, {"step": "1/2 Mo(s) + Si* → 1/2 MoSi2(s)", "times": "2", "values": "as above"}]}, "by_thermodynamics": {"about": "Each reactant's most favourable overall reaction by itself or with the film, whatever its rate, among the calculated solids and this network's gases, by rev-vdW-DF2's free energy at 300 °C.", "Mo(CO)6": {"reaction": "8/3 MoSi2(s) + Mo(CO)6(g) → 3 SiO2(s) + 11/3 MoC(s) + 7/3 SiC(s)", "electronic energy, and free energy at 200, 300 and 400 °C with each gas at 1 bar, in eV": {"rev-vdW-DF2": [-16.04, -13.98, -13.54, -13.11], "r²SCAN+rVV10": [-17.69, -15.62, -15.19, -14.76], "optB88-vdW": [-17.06, -15.0, -14.56, -14.13], "RPBE": [-11.24, -9.18, -8.74, -8.31]}, "agreement": "The functionals agree on the sign at 300 °C, where they differ by up to 6.45 eV, or 50% of its mean size."}, "SiH3Cl": {"reaction": "SiH3Cl(g) → 3/4 Si(s) + 1/4 SiCl4(g) + 3/2 H2(g)", "electronic energy, and free energy at 200, 300 and 400 °C with each gas at 1 bar, in eV": {"rev-vdW-DF2": [-0.21, -0.53, -0.59, -0.65], "r²SCAN+rVV10": [-0.18, -0.5, -0.56, -0.62], "optB88-vdW": [-0.17, -0.5, -0.56, -0.62], "RPBE": [-0.01, -0.33, -0.39, -0.45]}, "agreement": "The functionals agree on the sign at 300 °C, where they differ by up to 0.20 eV, or 38% of its mean size."}}, "decomposition_in_the_gas": {"method": "Single points in Gaussian bases in our DFT code, on PBE0-D3(BJ) structures, for the single steps that a search with the learned potential OrbMol-v2 found likeliest. Saddles have transition-state theory's rates, and bonds that break without one a ceiling, from rejoining at every collision. The rates are for 10 Pa of the vapour in 100 Pa of N2, and are forward ones alone, so less is lost where the products rejoin. Surfaces, chains and routes of several steps aren't counted, and can be far faster. Against 5 measured rates of silanes' and aluminium alkyls' eliminations at high pressure, the rates were off by a mean factor of 18.1 in ωB97M-V, 19.8 in PBE0-D3(BJ) and 86.0 in r²SCAN-D4. As free-energy barriers, in ωB97M-V, 8 differences between them of over 0.2 eV (0.68 on average) were 29% off, and 100% had the right sign. So ωB97M-V missed our pass mark (tenfold, with differences under 50% off and 85% right in sign). No transition metal's rate was checked, nor the slowing at low pressure. These rates aren't in the simulation.", "Mo(CO)6": {"fastest_at_400_°C": "Mo(CO)6 → Mo(CO)5 + CO", "log10 of a ceiling on the calculated channels' forward rate per second at 200, 300 and 400 °C": {"ωB97M-V": [1.6, 4.4, 5.6], "PBE0-D3(BJ)": [0.0, 3.2, 5.1], "r²SCAN-D4": [0.0, 3.2, 5.1], "ωB97M(2)": [0.3, 3.5, 5.2], "CCSD(T)": [1.2, 4.1, 5.5]}}, "SiH3Cl": {"fastest_at_400_°C": "SiH3Cl → SiHCl + H2", "log10 of the calculated channels' forward rate per second at 200, 300 and 400 °C": {"ωB97M-V": [-16.1, -11.2, -7.7], "PBE0-D3(BJ)": [-14.9, -10.2, -6.9], "r²SCAN-D4": [-14.4, -9.8, -6.6], "ωB97M(2)": [-17.2, -12.1, -8.5], "CCSD(T)": [-16.5, -11.5, -8.0]}}}}, "simulated_growth": {"about": "Simulated every 25 °C. Growth is the metal's atoms a nm² in the last cycle, and counts from 0.15. It's unlimited, as in chemical vapour deposition, if it's over 30 or if a dose of the precursor by itself still deposits over a quarter as much after 200 to 1,900 s of it, on the shared steps, which lack any traps or routes that this cycle's add. That deposit may then still be changing, by tenfold or more. What one reactant deposits otherwise is named at about that share, and etching is a net loss of the metal. Such rates assume an endless supply of gas. Self-limited growth needn't be saturated, since the cycle may clear the residues that stop a reactant by itself. A window is where growth is self-limited, the metal's share of the deposit is within 9 at.% of the film's, the precursor doesn't go on depositing with its residues, and no foreign solid is named. One is named only if it's favoured at the end of every dose (in unlimited growth, of the precursor's), among the elements and the incomplete set of compounds, nearly all binary, that were calculated. The face also has to hold over one atom a nm² of each of its foreign elements, even if only in whole ligands, so a solid may be favoured within a window too. Of several, the one that gains most for each of its atoms is named, though another may be more stable. All four functionals put every checked deposition from a halide, a carbonyl or RuO4 too far uphill, by about half of its enthalpy's mean size, so a lack of growth, or etching, may be false even where they agree.", "doubt": "The precursor's carbon has no sink in the model's main runs, so any that stays shuts the face, and limits the growth by assumption. A lack of deposition by the precursor alone, or a window's upper end, is therefore no sign that it's stable. In the other limit, if its carbon can also become graphite with no barrier, which may be too easy, the precursor alone still stops up to 650 °C in rev-vdW-DF2. Other residues, or fragments that don't reach bare C, can still shut the face, so that is no sign of stability either. Near or below the simulated amounts of Si*, DFT's layers rebuild the face or react, so their saturation is unsure, and a real face may go on reacting.", "rev-vdW-DF2": {"outcomes": {"50 to 650 °C": "no growth of MoSi2"}, "°C": [100, 150, 200, 250, 300, 350, 400], "Mo in a cycle": [0, 0, 0, 0, 0, 0.0057, 0.0076], "Si in a cycle": [0, 0, 0, 0.0056, 0.0084, 0.011, 0.015], "Mo from the precursor alone, with no sink for its carbon": [0, 0, 0, 0.005, 0.005, 0.0057, 0.0076], "Mo from the precursor alone, if its residues can form solids, and its carbon graphite, with no barrier": [0, 0, 0, 0.005, 0.005, 0.0057, 0.0076], "C left in broken ligands by its first dose": [0, 0, 0, 0, 0, 0, 0], "at_400_°C_where_the_cycles_give_no_growth": {"left_on_each_nm2": {"Si*": 17}, "most_limiting_step": "Mo(CO)6* → Mo(CO)5* + CO*, in the dose and purge of Mo(CO)6. Its barrier on the bare face is 0.68 eV. Made ten times faster both ways, it raises the growth a few cycles later from 0.0076 to 0.075, the most of 18 tried that pile up no residue. Over the last 20 of 200 more cycles the mean growth is 0.075 with that haste, and 0.0076 without."}}, "r²SCAN+rVV10": {"outcomes": {"50 to 650 °C": "no growth of MoSi2"}, "°C": [100, 150, 200, 250, 300, 350, 400], "Mo in a cycle": [0, 0, 0, 0, 0, 0.0063, 0.0083], "Si in a cycle": [0, 0, 0, 0.0059, 0.0093, 0.013, 0.017], "Mo from the precursor alone, with no sink for its carbon": [0, 0, 0, 0, 0.0079, 0.0063, 0.0083], "Mo from the precursor alone, if its residues can form solids, and its carbon graphite, with no barrier": [0, 0, 0, 0, 0.0079, 0.0063, 0.0083], "C left in broken ligands by its first dose": [0, 0, 0, 0, 0, 0, 0], "at_400_°C_where_the_cycles_give_no_growth": {"left_on_each_nm2": {"Si*": 17, "H*": 0.21}, "most_limiting_step": "Mo(CO)6* → Mo(CO)5* + CO*, in the dose and purge of Mo(CO)6. Its barrier on the bare face is 0.76 eV. Made ten times faster both ways, it raises the growth a few cycles later from 0.0083 to 0.082, the most of 16 tried that pile up no residue. Over the last 20 of 200 more cycles the mean growth is 0.079 with that haste, and 0.0082 without."}}, "optB88-vdW": {"outcomes": {"50 to 125 °C": "no growth of MoSi2", "150 to 200 °C": "no growth of MoSi2, with solid SiC favoured", "225 to 650 °C": "no growth of MoSi2"}, "°C": [100, 150, 200, 250, 300, 350, 400], "Mo in a cycle": [0, 0, 0, 0.012, 0.017, 0.021, 0.025], "Si in a cycle": [0, 0, 0, 0.023, 0.035, 0.043, 0.051], "Mo from the precursor alone, with no sink for its carbon": [0, 0, 0, 0.016, 0.02, 0.021, 0.025], "Mo from the precursor alone, if its residues can form solids, and its carbon graphite, with no barrier": [0, 0, 0, 0.016, 0.02, 0.021, 0.025], "C left in broken ligands by its first dose": [0, 0, 0, 0, 0, 0, 0], "at_400_°C_where_the_cycles_give_no_growth": {"left_on_each_nm2": {"Si*": 17, "H*": 0.12}, "most_limiting_step": "Mo(CO)6* → Mo(CO)5* + CO*, in the dose and purge of Mo(CO)6. Its barrier on the bare face is 0.71 eV. Made ten times faster both ways, it raises the growth a few cycles later from 0.025 to 0.25, the most of 18 tried that pile up no residue. Over the last 20 of 200 more cycles the mean growth is 0.24 with that haste, and 0.025 without."}}, "RPBE": {"outcomes": {"50 to 650 °C": "no growth of MoSi2"}, "°C": [100, 150, 200, 250, 300, 350, 400], "Mo in a cycle": [0, 0, 0, 0, 0, 0, 0], "Si in a cycle": [0, 0, 0, 0, 0, 0, 0], "Mo from the precursor alone, with no sink for its carbon": [0, 0, 0, 0, 0, 0, 0], "Mo from the precursor alone, if its residues can form solids, and its carbon graphite, with no barrier": [0, 0, 0, 0, 0, 0, 0], "C left in broken ligands by its first dose": [0, 0, 0, 0, 0, 0, 0], "at_400_°C_where_the_cycles_give_no_growth": {"left_on_each_nm2": {"Si*": 8.1, "H*": 0.071}}}, "rev-vdW-DF2, if every adsorbate crowds every other": {"50 to 650 °C": "no growth of MoSi2"}, "rev-vdW-DF2, if a metal atom can join or leave the film with one halogen, as at a kink": {"50 to 650 °C": "no growth of MoSi2"}}, "one_simulated_cycle": {"about": "Cycle 100 of rev-vdW-DF2's simulation at 400 °C, on each nm². Only the largest amounts are given.", "doses": [{"dose": "Mo(CO)6", "gases_given_off_less_taken_up": {"CO(g)": 0.045, "Mo(CO)6(g)": -0.0076, "H2(g)": 0.0058}, "left_after_its_purge": {"Si*": 17}, "change_in_solids": {}}, {"dose": "SiH3Cl", "gases_given_off_less_taken_up": {"H2(g)": 0.033, "SiH3Cl(g)": -0.027, "SiCl2(g)": 0.012}, "left_after_its_purge": {"Si*": 17}, "change_in_solids": {}}]}, "simulated_window_up_to_400_°C": {"rev-vdW-DF2": "none", "r²SCAN+rVV10": "none", "optB88-vdW": "none", "RPBE": "none", "agreement": "No functional has one.", "rev-vdW-DF2, if every adsorbate crowds every other": "none", "rev-vdW-DF2, if a metal atom can join or leave the film with one halogen, as at a kink": "none"}}